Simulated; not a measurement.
{"formula": "Cr3Co2N", "space_group": "P4_132", "property": "magnetic moments under pressure", "method": {"name": "r²SCAN, from cells of slightly less and more volume with the shape and atoms relaxed, at 0 K", "program": "dft", "known_error": "In our tests of r²SCAN on three strongly magnetic metals, the net moment's fall with pressure was within 12% of the measured one in two of them, but three times too small in YFe₂, and in 29 crystals whose d ln m/d ln V was 1 or more, another meta-GGA found no magnetic order in half, and typically differed by a factor of two in the rest."}, "notes": ["r²SCAN can give V, Cr or Mn moments that are too large, or that the real metal lacks, and may then make it far too soft. In one test, on ten metals in which a third or more of the atoms were of those elements and had at least 1 μB, three bulk moduli were 24 to 43% below the measured ones, and the rest within 18%.", "The remaining notes are on the crystal's structure and ground state.", "r²SCAN can give a metal moments that are too large, or that the real one lacks, and can choose the wrong order.", "r²SCAN puts the magnetic metals Cr, Fe and Co too low in energy beside many of their compounds, so this crystal's energy above the hull may be too high."], "caution": "The crystal's structure or ground state is in some doubt; see the notes after the results.", "values": {"log_moment_slope_with_log_volume": 1.24, "hydrostatic_bulk_modulus_GPa": 176}, "structure": {"cell": {"a": 6.387}, "sites": [["Cr", "12d", 0.125, 0.2109, 0.4609], ["Co", "8c", 0.0747, 0.0747, 0.0747], ["N", "4a", 0.375, 0.375, 0.375]], "relaxed_in": "r²SCAN", "starting_structure": "a calculated one from the Alexandria database"}, "ground_state": {"method": "r²SCAN", "program": "dft", "energy_above_hull_meV_per_atom": 152, "magnetic_order": "ferrimagnetic"}, "notes_on_the_results": {"notes": ["With 2% less and more volume (steps of 0.02 in ln V), and the shape and atoms relaxed, in the same magnetic order, the pressure changes by +3.70 and −3.35 GPa, which is a bulk modulus of 176 GPa.", "The integral of the spin density's size, which is 1.87 μB per atom, changes by −2.51% when squeezed and by +2.47% when stretched, so d ln m/d ln V is 1.24. The net moment changes by −0.045 and +0.060 μB per formula unit.", "The remaining notes are on the crystal's structure and ground state.", "A non-collinear magnetic order, of which none was calculated, is likely to be lower.", "In its magnetic order, a distortion strains the crystal by up to 0.3% and shifts atoms by up to 0.04 Å, which is averaged out in the structure that is given."]}, "run_times": {"this_property": ["r²SCAN relaxation in a fixed cell, 5 runs (24 atoms, 320 k-points, spin-polarised): from 53 s (1 step) to 2.0 min (5 steps) on 16 vCPUs (Intel Xeon), summing to 7.0 min."]}}